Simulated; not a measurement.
{"formula": "Sc6FeSb2", "space_group": "P-62m", "property": "surface energy and work function", "of": {"face": "(1 1 -2 0)", "terminations": ["2 Sc, with FeSb2 at 0.90 Å beneath it as cut", "Sc, with 2 Sc at 0.31 Å beneath it as cut"]}, "method": {"name": "r²SCAN on a slab", "program": "dft", "known_error": "In our r²SCAN tests on four faces of Fe and Ni, work functions were 0.25 to 1.0 eV too low, and Fe's mean surface energy matched measurement; other magnets' are untested."}, "notes": ["Those differ slightly, which adds to the error of any difference between the runs, and can by itself fail a check.", "The slab was started in the crystal's magnetic order, and no other was tried at the face.", "The surface stress is rough: in our test on one face of a metal, it went from 0.8 to 1.9 N/m with the mesh and the thickness.", "The moments are sizes, for each element's outermost atoms, however deep those lie. Each is within a sphere whose radius is about 0.4 of its atom's shortest bond, so a change in that bond at the face changes the value by that alone.", "The cut breaks 19.1 Sc–Sc (3.27 to 3.46 Å), 15.3 Sc–Sb (2.99 to 3.07 Å) and 1.9 Sc–Fe (2.99 Å) bonds per nm², for the two new faces together.", "The slab's two sides differ, so its energy and stress are their means, and any pair of numbers is in the order of the terminations.", "The slab is bare and stoichiometric. A learned potential (PET-OMat) chose its cut and starting positions, from which r²SCAN relaxed it, with its middle held. A reconstruction may have been missed, and no other thickness was tried.", "The values leave out spin–orbit coupling.", "The remaining notes are on the crystal's structure and ground state.", "r²SCAN puts the magnetic metals Cr, Fe and Co too low in energy beside many of their compounds, so one that has been made can seem unstable, most of all where that element is among its competing phases.", "r²SCAN can give a metal moments that are too large, or that the real one lacks, and can choose the wrong order."], "values": {"mean_surface_energy_J_per_m2": 1.1, "work_function_eV": [3.32, 3.14], "mean_tensile_surface_stress_averaged_over_directions_N_per_m": 1.0, "outer_atoms_move_out_from_slab_middle_A": [{"Sc": 0.0}, {"Sc": 0.07}], "moment_within_spheres_of_topmost_atoms_μB": [{"Fe": 2.27}, {"Fe": 2.25}], "their_moment_within_spheres_in_the_crystal_μB": [{"Fe": 2.38}, {"Fe": 2.38}]}, "structure": {"cell": {"a": 7.645, "c": 3.948}, "sites": [["Sc", "3f", 0.3914, 0, 0], ["Sc", "3g", 0.7636, 0, 0.5], ["Fe", "1a", 0, 0, 0], ["Sb", "2d", "1/3", "2/3", 0.5]], "relaxed_in": "r²SCAN", "starting_structure": "a measured one from the Crystallography Open Database", "slab": {"atoms": 27, "thickness_A": 11.5, "surface_cell": {"a": 3.95, "b": 13.24, "gamma": 90.0}}}, "ground_state": {"method": "r²SCAN", "program": "dft", "energy_above_hull_meV_per_atom": 19, "magnetic_order": "ferromagnetic"}, "run_times": {"this_property": ["The learned potential PET-OMat, first guess at the structure, which DFT may not use (9 atoms): 11 s on 4 vCPUs (AMD EPYC).", "The learned potential PET-OMat, screening and relaxations of candidate slabs, 3 runs (at most 96 atoms): from 24 s (1 face) to 4.6 min (10 faces) on 16 vCPUs, summing to 5.7 min.", "r²SCAN relaxation in a fixed cell, 3 runs (spin-polarised, cell with vacuum): from 95 s (27 atoms, 25 k-points, 6 steps) to 2.9 min (18 atoms, 50 k-points, 5 steps) on 16 vCPUs (AMD EPYC), summing to 6.9 min.", "r²SCAN single point, 5 runs (spin-polarised): from 29 s (9 atoms, 1,088 k-points) to 2.9 min (18 atoms, 112 k-points, cell with vacuum) on 16 vCPUs (AMD EPYC), summing to 9.7 min.", "r²SCAN single point (27 atoms, 64 k-points, spin-polarised, cell with vacuum): 4.0 min on 16 vCPUs (AMD EPYC).", "Together these used 7.0 vCPU-hours.", "These runs were for 3 cuts of its faces together."]}}